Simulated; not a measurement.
{"formula": "Co3Al", "space_group": "Pm-3m", "property": "electric field gradients and quadrupole couplings", "method": {"name": "r²SCAN", "program": "dft", "known_error": "In our tests on 74 crystals, none a known magnet or with a U, 83 quadrupole couplings lay typically 10% from the measured ones, but small ones can be far off, and in four salts with nearly degenerate d orbitals Fe's Mössbauer splittings were mostly 1.6 to 3 times too large."}, "notes": ["The gradients are for atoms at rest. Vzz is the tensor's principal value of largest size. A coupling is the size of eQVzz/h, for the isotope's tabulated quadrupole moment Q (Stone, IAEA, INDC(NDS)-0833, 2021).", "The gradients are those of the magnetic state, whose order, uneven filling of the orbitals or slight distortion can give a site a gradient or an asymmetry that the structure's symmetry forbids. Where it makes a site's atoms differ, the largest is given. An NQR line leaves out the hyperfine field of that order, which would split it.", "The remaining notes are on the crystal's structure and ground state.", "r²SCAN puts the magnetic metals Cr, Fe and Co too low in energy beside many of their compounds, so one that has been made can seem unstable, most of all where that element is among its competing phases.", "r²SCAN can give a metal moments that are too large, or that the real one lacks, and can choose the wrong order."], "structure": {"cell": {"a": 3.586}, "sites": [["Co", "3c", 0, 0.5, 0.5], ["Al", "1a", 0, 0, 0]], "relaxed_in": "r²SCAN", "starting_structure": "a calculated one from the Open Quantum Materials Database"}, "values": {"sites": {"Co": {"Vzz_1e21_V_per_m2": 3.11, "asymmetry": 0.0, "Vzz_axis": "along ⟨100⟩", "isotope": "59Co", "quadrupole_coupling_size_MHz": 31.5, "highest_NQR_line_MHz": 6.76}, "Al": {"Vzz_1e21_V_per_m2": 0.0}}}, "ground_state": {"method": "r²SCAN", "program": "dft", "energy_above_hull_meV_per_atom": 107, "magnetic_order": "ferromagnetic"}, "notes_on_the_results": {"notes": ["Among the atoms of Co, Vzz lies along 3 different directions.", "By Löwdin's projections, Co's d orbitals hold 7.81 electrons, and dxy + dx²−y² − (dxz + dyz)/2 − dz² is +0.22, with z along the axis of Vzz. These counts move charge from anions to cations, so they compare only between sites with like neighbours, and to about 0.03 electron. A positive imbalance makes Vzz more positive, but uneven p orbitals, which aren't counted, often outweigh it.", "The remaining notes are on the crystal's structure and ground state.", "Another structure of this formula, one built by analogy with a form of Fe₃Al, in space group Fm-3m, lies 63 meV per atom below the crystal."]}, "run_times": {"this_property": ["r²SCAN single point with electric field gradients (4 atoms, 21,296 k-points, spin-polarised): 47 s on 16 vCPUs (AMD EPYC).", "r²SCAN single point with electric field gradients (4 atoms, 8,788 k-points, spin-polarised): 64 s on 4 vCPUs (Intel Xeon).", "r²SCAN single point (4 atoms, 4,394 k-points, spin-polarised): 47 s on 4 vCPUs (Intel Xeon).", "Together these used 20 vCPU-minutes."]}}